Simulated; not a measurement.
{"formula": "CaSiO3", "space_group": "C2/c", "property": "dielectric response", "method": {"name": "r²SCAN perturbation theory, at 0 K", "program": "dft", "known_error": "In our tests against measurements, in r²SCAN, electronic permittivities of main-group and closed-shell compounds were typically 4% too high (65 crystals), and static ones under 20 were 4% off (85, mostly measured at room temperature)."}, "notes": ["The indices and the reflectance, at normal incidence, hold well below the gap and above the vibrations, and the polarisability is by Clausius and Mossotti's relation. A single permittivity is a mean over directions, and the single index and the reflectance follow from the mean electronic permittivity. The principal indices are listed lowest first, and the birefringence is their spread.", "Tensors have x along a and y in the plane of a and b, and a Born tensor is that of the atom at its site's listed position, with a row for each direction of the field. An element's sites are numbered in the structure's order.", "The listed frequencies are harmonic, at Γ and transverse, with each degenerate set given once. Stability away from Γ wasn't calculated.", "The remaining notes are on the crystal's structure and ground state.", "A real form can lie above another if it is made at high pressure or temperature. DFT can also misrank two forms, as r²SCAN puts rutile above anatase, and hcp Co above bcc.", "The gap in r²SCAN is typically 20 to 30% too narrow, by our tests."], "caution": "The crystal's structure or ground state is in some doubt; see the notes after the results.", "values": {"static_permittivity": 9.15, "electronic_permittivity": 2.72, "ionic_permittivity": 6.43, "refractive_index": 1.65, "principal_refractive_indices": [1.635, 1.635, 1.674], "birefringence": 0.04, "reflectance_below_the_gap": 0.06, "electronic_polarisability_Å3_per_formula_unit": 5.73, "static_permittivity_tensor": [[9.41, 0, -0.2], [0, 10.4, 0], [-0.2, 0, 7.62]], "electronic_permittivity_tensor": [[2.67, 0, 0.01], [0, 2.67, 0], [0.01, 0, 2.8]], "born_charges_e": [{"site": "Ca1", "mean": 2.41, "tensor": [[2.55, -0.2, 0.09], [-0.21, 2.27, -0.04], [-0.01, 0.02, 2.41]]}, {"site": "Ca2", "mean": 2.4, "tensor": [[2.32, -0.1, 0], [-0.1, 2.45, -0.01], [0.04, 0.01, 2.44]]}, {"site": "Si1", "mean": 2.94, "tensor": [[2.7, 0, 0.02], [0, 2.98, 0], [0.01, 0, 3.15]]}, {"site": "Si2", "mean": 2.96, "tensor": [[2.91, -0.12, -0.01], [-0.11, 2.78, -0.01], [-0.02, 0, 3.19]]}, {"site": "O1", "mean": -1.8, "tensor": [[-2.59, 0, 0.03], [0, -1.28, 0], [0.04, 0, -1.51]]}, {"site": "O2", "mean": -1.77, "tensor": [[-1.42, 0.02, -0.03], [0, -1.89, 0.48], [-0.02, 0.38, -2.01]]}, {"site": "O3", "mean": -1.8, "tensor": [[-1.61, -0.57, 0.01], [-0.57, -2.27, 0.01], [0.01, 0.02, -1.51]]}, {"site": "O4", "mean": -1.8, "tensor": [[-1.75, 0.2, 0.4], [0.19, -1.53, -0.23], [0.31, -0.19, -2.1]]}, {"site": "O5", "mean": -1.78, "tensor": [[-1.78, 0.23, -0.44], [0.2, -1.52, 0.25], [-0.34, 0.2, -2.03]]}], "infrared_active_frequencies_cm-1": [77, 90, 114, 123, 142, 143, 154, 160, 165, 183, 185, 199, 211, 221, 231, 238, 264, 286, 298, 307, 308, 327, 328, 348, 359, 359, 412, 416, 465, 499, 514, 547, 555, 577, 711, 712, 921, 926, 938, 985, 987, 993, 1062, 1071, 1088], "permittivity_that_each_adds": [0.04, 0.44, 0.61, 0.03, 0.51, 0.31, 0.42, 0.08, 0.4, 0.1, 0.01, 0.13, 0.29, 0.05, 0.63, 0.26, 0.69, 0.0, 0.04, 0.14, 0.07, 0.01, 0.0, 0.0, 0.0, 0.0, 0.26, 0.26, 0.0, 0.0, 0.0, 0.0, 0.04, 0.0, 0.08, 0.08, 0.08, 0.0, 0.08, 0.05, 0.03, 0.01, 0.17, 0.0, 0.01], "other_optical_frequencies_cm-1": [92, 121, 132, 143, 150, 176, 181, 186, 186, 196, 207, 213, 217, 222, 247, 295, 311, 323, 326, 335, 343, 369, 370, 417, 417, 466, 502, 511, 548, 564, 577, 712, 712, 926, 928, 932, 985, 986, 990, 1076, 1083, 1171], "highest_polar_longitudinal_frequency_cm-1": 1171}, "measured": ["Measured: refractive index 1.611 (pseudowollastonite, at 589 nm).", "Measured on CaSiO3 (wollastonite, triclinic, P-1): size of the birefringence 0.014 (at 589 nm, natural mineral).", "Measured on CaSiO3 (wollastonite, P-1): size of the birefringence 0.014 (at 589 nm, gamma minus alpha).", "Measured: static permittivity 6.82 (α, ceramic, microwave frequency).", "Measured: static permittivity 6.82 (α, ceramic, at microwave frequency)."], "structure": {"cell": {"a": 11.806, "b": 6.846, "c": 10.513, "beta": 111.26}, "sites": [["Ca", "4c", 0.25, 0.25, 0], ["Ca", "8f", 0.0869, 0.2407, 0.499], ["Si", "4e", 0, 0.8407, 0.25], ["Si", "8f", 0.1281, 0.4528, 0.2447], ["O", "4e", 0, 0.3581, 0.25], ["O", "8f", 0.0499, 0.0558, 0.8948], ["O", "8f", 0.1116, 0.3061, 0.7477], ["O", "8f", 0.1277, 0.4043, 0.096], ["O", "8f", 0.2293, 0.3989, 0.3876]], "relaxed_in": "r²SCAN", "starting_structure": "a measured one from the Crystallography Open Database"}, "ground_state": {"method": "r²SCAN", "program": "dft", "energy_above_hull_meV_per_atom": 17, "magnetic_order": "none"}, "notes_on_the_results": {"notes": ["Of the 6.43 that the ions add to the mean permittivity, 0.69 comes from the vibration at 264 cm⁻¹ (kinetic energy 60% Ca and 34% O), 0.63 from that at 231 cm⁻¹ (56% Ca and 34% O) and 0.61 from that at 114 cm⁻¹ (87% Ca and 10% O). The lowest vibration that adds 0.1 or more is at 90 cm⁻¹ (77% O and 21% Ca), and adds 0.44. The polar vibrations' mean frequency, weighted by what each adds and taken over inverse squares, is 167 cm⁻¹.", "The lowest optical vibration's kinetic energy is 49% Ca, 40% O and 11% Si, and the highest one's 53% O and 47% Si.", "The structure's symmetry forbids piezoelectricity.", "The remaining notes are on the crystal's structure and ground state.", "The crystal lies 17 meV per atom above another structure of this formula, a measured one (COD 9005777) in space group P-1."]}, "run_times": {"this_property": ["r²SCAN DFPT Γ-point phonons, permittivity and Born charges with their ground state (30 atoms, 24 k-points, further k-points of its own for the field's response): 6 s on one H100 GPU."]}}